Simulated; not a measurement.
{"title": "Cl₂ splitting its Cl–Cl bond, from starts over GaCl and As, on bare GaAs(110) (after 1 Cl₂)", "sort": "a cation's further halogenation", "process": "chemical etching, by neutral molecules or atoms in a vacuum, with no ions, light or solvent", "equation": "*GaCl + Cl₂(g) → *GaCl–Cl + Cl (on 1 As), where Cl63 is shared with Ga50", "notation": "A star marks an atom that is bound to the rest of the solid, a dot a dangling bond, and (g) one molecule or atom in the gas. A cation is written with every halogen that touches it, shared ones included, and without its other anions, so that isn't its valence.", "surface": "bare GaAs(110). The surface had already been through *Ga + *As + Cl₂(g) → *Ga–Cl + *As–Cl. Each earlier step gave the lowest such product that a search found, whatever its barrier.", "molecules": ["Cl₂, chlorine"], "series": [{"series": "A molecule parts over two of the surface's atoms (the etchant: Cl₂; the proton's relay: none; the earlier steps: 1 × Cl₂ on one cation; the atoms to which its halves are drawn: a cation and As)", "what_changes": "the surface and its site", "here": "bare GaAs(110); Ga and As"}, {"series": "A molecule parts over two of the surface's atoms (the etchant: Cl₂; the proton's relay: none; the surface: bare GaAs(110); the atoms to which its halves are drawn: Ga and As; the earlier steps' gas: Cl₂)", "what_changes": "the number of earlier steps on that atom", "here": "1"}, {"series": "A molecule parts over two of the surface's atoms (the etchant: X₂; the proton's relay: none; the surface: bare GaAs(110); the earlier steps: 1 × X₂ on one Ga; the atoms to which its halves are drawn: Ga and As)", "what_changes": "the halogen X", "here": "Cl"}], "method": {"slab": "The slab was cut from the bulk crystal, with 5 atomic layers and a bare, relaxed back. The lowest 2 are held. For this record DFT relaxed all but the 24 held atoms of the slab's 62 (Ga₃₀As₃₀Cl₂), in a periodic cell of 11.98 by 11.30 Å at 90° (1.35 nm²) that is 25 Å high. The cell's sides and the held atoms' places were set beforehand, with our DFT code, another plane-wave PAW code.", "dft": "Plane-wave PAW DFT in VASP 6.6.1, with a cutoff of 500 eV, a 2×2 mesh of k-points shifted from Γ by 0.5 and 0.5 of a step, Gaussian smearing of 0.01 eV and a dipole correction. Each gas is one molecule in a box, at the same cutoff. The PAW datasets are VASP's As_GW, As_d, Cl_h and Ga_d, whose projectors are applied in real space on slabs. Of an element's two, the one with the d shell as valence is for its atoms in the bonds that the search named, those that leave, those bound to N, O or F before the step, and a gas's. Structures were converged on r²SCAN+rVV10's own forces, to 0.045 eV/Å unless a doubt says otherwise, by our optimiser, in which a learned potential only chooses the next point. Each energy is then a single point from a fresh start, with its total moment held at a whole number. Where a closed shell on a slab had orbitals that polarise easily, or a narrow gap, a start with opposed moments was tried too, and a triplet if that won, if the gap was narrow or, in r²SCAN+rVV10, if one atom had filled and empty levels close together. A molecule with a small gap was tried at other total moments. Other methods began from r²SCAN+rVV10's moments, and on a slab kept an open shell's total. The lowest state is given, and that search can miss a lower one. The values in HSE06-D3(BJ), rev-vdW-DF2 and RPBE are such single points on r²SCAN+rVV10's structures, and not those methods' own minima or saddles. RPBE has no dispersion term, so can put a state that dispersion binds, as it does a large adsorbed molecule, far too high. Short launches in RPBE start each run, seed its spins, and print the charges of r²SCAN+rVV10's orbitals, which they then hold still. Their energies and forces, of which VASP can warn, aren't used. HSE06's exact exchange is on VASP's coarser grid (PRECFOCK = Fast), which by an estimate puts about 1% of such cases off by 0.02 to 0.05 eV, or over 10% of a small value.", "search": "Paths were searched with the potential PET-MAD (PET-MAD-S 1.6, learned from r²SCAN without spin), with D3(BJ) added. From 4 choices of reacting atoms it relaxed 112 poses with the bonds half made, tried to climb from 16 of them to saddles, and drove the bonds from 10 other starts, and found 12 paths, repeats included. The choices were of these sorts: over two bonded atoms; over two atoms that aren't bonded. 2 of the lowest paths were then tried in DFT. The record gives one that runs downhill from the gas if there is one, and otherwise the lowest, preferring those without side reactions. Each saddle has a negative curvature in DFT, and was followed down on both sides. A lower path, or another reaction altogether, may exist. Any barrier between the gas and the path's start wasn't searched for in DFT. Beside those counts, a second search from 40 new starts, with another learned potential, offered DFT no further path.", "zero_point_terms": "They are harmonic, from the vibrations of 9 atoms at and around the reacting bonds, with all the others held. DFT's are from central differences of 0.03 Å, which soften the turning of an X–H, so that a free H₂'s or HF's reads up to about 200i cm⁻¹. "}, "known_errors": ["This sort of step hasn't been checked against measurements. Where 17 saddles from the same search were set against experiments, mostly for small molecules on silicon and metals, r²SCAN+rVV10's energy from the gas was off by 0.38 eV on average (70% of their mean size), and too low in 16. These checks, and any counts of repeated searches, are from calculations in our DFT code, another code. The quickest 26 of 28 steps that were searched afresh in both codes had the same sort of outcome, though in one a search found only a part of the path. Their r²SCAN+rVV10 barriers and other energies differed by a mean 0.018 eV (under 2%), and by at most 0.05 eV but for two reaction energies (0.13 and 0.28 eV), whose searches probably found different products. The other 2 weren't compared.", "In a random 44 steps with a whole barrier, a harder search from another seed moved that by a mean 0.04 eV (3%), and lowered no highest saddle by over 0.05 eV, but in two it found only a barrier 0.3 or 0.5 eV (5 or 48%) higher. Of eight with a partial or stray path, it lowered one by 1.05 eV (75% of those barriers' mean). Of 11 with no barrier, it gave a saddle in one. ", "Energies are electronic ones, extrapolated to no smearing, with no zero-point, thermal or entropy terms and no spin–orbit coupling. They hold for this slab and coverage, and the slab's size wasn't varied for this case.", "A surface that earlier steps prepared may not be in its lowest form. "], "doubts": ["In this step both of the molecule's halves form new bonds. A step in which one atom is taken and the rest escapes as a radical wasn't searched, and may be easier.", "Some of these results are doubtful; see the notes after them."], "reacting_bonds": {"mechanism_searched": "The molecule's Cl goes to Ga. Its other Cl is drawn towards As, but may end elsewhere.", "site_and_mechanism": "over two bonded atoms", "bonds_to_form": ["Ga49–Cl63"], "bonds_to_break": ["Cl63–Cl64"], "pairs_that_the_search_drew_together": ["As59–Cl64"], "bonds_free_to_break_or_stay": ["Ga49–As59"]}, "outcome": "One saddle was found on the path. On its path the gas has already split at other atoms by the path's start, at -2.81 eV in r²SCAN+rVV10, and the way on to the named cation is uphill.", "values": [{"quantity": "barrier, for a later part of the step", "definition": "The energy of the saddle less that of the path's start.", "eV": {"r²SCAN+rVV10": 0.78, "HSE06-D3(BJ)": 0.89, "rev-vdW-DF2": 0.59, "RPBE": 0.71}, "agreement": "The slab's 3 methods with dispersion span 0.30 eV, or 38% of r²SCAN+rVV10's value.", "zero_point_term_to_add_eV": {"r²SCAN+rVV10": -0.01}}, {"quantity": "saddle's energy from the gas, for a later part of the step", "definition": "The energy of the saddle less that of the reactants apart. It's negative where the saddle lies below the gas's level.", "eV": {"r²SCAN+rVV10": -2.03, "HSE06-D3(BJ)": -1.94, "rev-vdW-DF2": -1.93, "RPBE": -1.17}, "agreement": "The slab's 3 methods with dispersion agree on the sign, and span 0.10 eV, or 5% of r²SCAN+rVV10's value. RPBE, without dispersion, has the same sign as r²SCAN+rVV10.", "zero_point_term_to_add_eV": {"r²SCAN+rVV10": 0.02}}, {"quantity": "reverse barrier, for a part of the step", "definition": "The energy of the saddle less that of the path's end.", "eV": {"r²SCAN+rVV10": 0.25, "HSE06-D3(BJ)": 0.18, "rev-vdW-DF2": 0.25, "RPBE": 0.27}, "agreement": "The slab's 3 methods with dispersion span 0.07 eV, or 28% of r²SCAN+rVV10's value.", "zero_point_term_to_add_eV": {"r²SCAN+rVV10": -0.01}}, {"quantity": "adsorption energy", "definition": "The energy of the adsorbed complex less that of the reactants apart. It's negative where the gas binds, before it reacts. Only places near the reacting sites were searched.", "eV": {"r²SCAN+rVV10": -0.64, "HSE06-D3(BJ)": -0.46, "rev-vdW-DF2": -0.69, "RPBE": -0.03}, "agreement": "The slab's 3 methods with dispersion agree on the sign, and span 0.23 eV, or 36% of r²SCAN+rVV10's value.", "zero_point_term_to_add_eV": {"r²SCAN+rVV10": 0.01}}, {"quantity": "reaction energy", "definition": "The energy of the path's end less that of the reactants apart. It's negative where the step releases energy. The product is the minimum in which this path ends, and may not be the lowest.", "eV": {"r²SCAN+rVV10": -2.28, "HSE06-D3(BJ)": -2.12, "rev-vdW-DF2": -2.19, "RPBE": -1.44}, "agreement": "The slab's 3 methods with dispersion agree on the sign, and span 0.16 eV, or 7% of r²SCAN+rVV10's value. RPBE, without dispersion, has the same sign as r²SCAN+rVV10.", "zero_point_term_to_add_eV": {"r²SCAN+rVV10": 0.02}}], "notes": ["No rate is given, since the barrier or the vibrations that were calculated don't support one."], "states": {"about": "All of these are r²SCAN+rVV10's, unless a key names another method. An atom's number is its place in the cell, and a bonded neighbour is any atom within about 1.3 times the sum of the covalent radii, which at a saddle can be a mere contact. Energies count from the surface before the step, with any arriving gas far away. An imaginary wavenumber is from DFT's curvature along a direction that the optimiser's model gave, so its size is roughly a lower limit. A slab's gap and edges are those of the whole thin slab at its k-points, surface states and underside included, so they aren't the material's own. Those points omit Γ, so they can overstate even the slab's gap, and serve only to compare states. Where a molecule has no bound empty level, its LUMO is a state of its box. The dipole is the whole cell's, and is positive where its positive end is on top. Bader's charges are from VASP's smooth valence density, in basins that critic2 found, and in tests lay up to 0.23 e from those of our DFT code (about 6% of Si's, and 10% of H's). ", "in_order": [{"state": "the surface before the step", "is": "a minimum", "lengths_Å": {"Ga49–As59": 2.42}, "bonded_neighbours_Å": {"Ga49": "Cl61 2.18, As59 2.42, As43 2.46, As55 2.55", "As59": "Ga53 2.40, Ga49 2.42, Ga38 2.45"}, "bader_charges_e": {"Ga49": 0.94, "As59": -0.56}, "gap_eV": {"r²SCAN+rVV10": 1.7, "HSE06-D3(BJ)": 2.06}, "band_edges_from_the_vacuum_eV": {"r²SCAN+rVV10": {"highest_filled": -5.94, "lowest_empty": -4.24}, "HSE06-D3(BJ)": {"highest_filled": -6.12, "lowest_empty": -4.07}}, "dipole_e_Å": -0.31}, {"state": "the arriving gas", "is": "a molecule of Cl₂", "lengths_Å": {"Cl63–Cl64": 1.99}, "bonded_neighbours_Å": {"Cl63": "Cl64 1.99", "Cl64": "Cl63 1.99"}, "bader_charges_e": {"Cl63": 0.0, "Cl64": 0.0}, "homo_lumo_gap_eV": {"r²SCAN+rVV10": 3.5, "HSE06-D3(BJ)": 4.8}}, {"state": "the adsorbed complex", "is": "a minimum off the path, the lowest that was found with the gas whole, which may lie at another site", "energy_eV": -0.64, "lengths_Å": {"Cl63–Cl64": 2.22, "Cl63–Ga51": 2.35, "Cl63–As55": 2.76}, "bonded_neighbours_Å": {"Ga51": "Cl63 2.35, As57 2.37, As45 2.41, As55 2.59", "As55": "Cl62 2.20, Cl63 2.76, Ga40 2.55, Ga49 2.57, Ga51 2.59", "Cl63": "Cl64 2.22, Ga51 2.35, As55 2.76", "Cl64": "Cl63 2.22"}, "bader_charges_e": {"Ga51": 0.78, "As55": 0.03, "Cl63": -0.18, "Cl64": -0.2, "sum over the atoms from the gas": -0.38}, "gap_eV": {"r²SCAN+rVV10": 0.92, "HSE06-D3(BJ)": 1.3}, "dipole_e_Å": -0.52, "other_bonds_since_the_reactants": "Ga51–Cl63 and As55–Cl63 formed"}, {"state": "the path's start", "is": "a minimum", "energy_eV": -2.81, "lengths_Å": {"Ga49–Cl63": 5.14, "Cl63–Cl64": 3.4, "As59–Cl64": 2.18, "Ga49–As59": 2.49}, "bonded_neighbours_Å": {"Ga49": "Cl61 2.15, As43 2.45, As59 2.49, As55 2.49", "As59": "Cl64 2.18, Ga53 2.44, Ga38 2.48, Ga49 2.49", "Cl63": "Ga50 2.19", "Cl64": "As59 2.18"}, "bader_charges_e": {"Ga49": 0.99, "As59": -0.07, "Cl63": -0.61, "Cl64": -0.44, "sum over the atoms from the gas": -1.05}, "gap_eV": {"r²SCAN+rVV10": 1.66, "HSE06-D3(BJ)": 2.03}, "dipole_e_Å": -0.59, "other_bonds_since_the_reactants": "Ga50–Cl63 formed"}, {"state": "the saddle", "is": "a saddle", "energy_eV": -2.03, "lengths_Å": {"Ga49–Cl63": 2.95, "Cl63–Cl64": 3.27, "As59–Cl64": 2.21, "Ga49–As59": 2.43}, "angles_deg": {"Cl64–Cl63–Ga49": 72, "As59–Ga49–Cl63": 84}, "bonded_neighbours_Å": {"Ga49": "Cl61 2.13, As59 2.43, As55 2.44", "As59": "Cl64 2.21, Ga49 2.43, Ga53 2.48, Ga38 2.49", "Cl63": "Ga50 2.30", "Cl64": "As59 2.21"}, "bader_charges_e": {"Ga49": 1.07, "As59": -0.06, "Cl63": -0.63, "Cl64": -0.46, "sum over the atoms from the gas": -1.09}, "gap_eV": {"r²SCAN+rVV10": 1.59, "HSE06-D3(BJ)": 1.98}, "dipole_e_Å": -0.38, "other_bonds_since_the_reactants": "Ga50–Cl63 formed, and As43–Ga49 parted"}, {"state": "the path's end", "is": "a minimum", "energy_eV": -2.28, "lengths_Å": {"Ga49–Cl63": 2.3, "Cl63–Cl64": 3.35, "As59–Cl64": 2.24, "Ga49–As59": 2.48}, "bonded_neighbours_Å": {"Ga49": "Cl61 2.14, Cl63 2.30, As59 2.48, As55 2.49", "As59": "Cl64 2.24, Ga49 2.48, Ga38 2.50, Ga53 2.51", "Cl63": "Ga49 2.30, Ga50 2.52", "Cl64": "As59 2.24"}, "bader_charges_e": {"Ga49": 1.21, "As59": -0.09, "Cl63": -0.58, "Cl64": -0.48, "sum over the atoms from the gas": -1.07}, "gap_eV": {"r²SCAN+rVV10": 1.62, "HSE06-D3(BJ)": 1.99}, "dipole_e_Å": -0.33, "other_bonds_since_the_reactants": "Ga50–Cl63 formed, and As43–Ga49 parted"}]}, "structures": {"about": "Positions in Å of the reacting groups and the atoms that hold them, with the vacuum along +z. The minima and saddles are r²SCAN+rVV10's. The slab is periodic in its plane, so two bonded atoms may be printed a cell apart.", "the path's start": "Ga38 2.04 2.93 12.17; As43 3.99 -1.42 12.26; Ga49 3.98 -0.08 14.32; Ga50 3.99 5.92 14.33; Ga53 -0.22 0.21 13.73; As55 6.04 1.30 14.07; As59 1.93 1.31 14.05; Cl61 3.92 -1.08 16.22; Cl63 3.99 4.72 16.15; Cl64 1.46 2.47 15.83", "the saddle": "Ga38 2.02 2.93 12.06; As43 3.99 -1.18 12.55; Ga49 3.99 1.08 15.06; Ga50 3.99 5.71 14.19; Ga53 -0.24 0.16 13.74; As55 6.19 1.55 14.12; As59 1.79 1.54 14.12; Cl61 4.00 0.18 16.99; Cl63 3.98 3.96 15.69; Cl64 0.87 2.94 15.57", "the path's end": "Ga38 2.01 2.89 12.10; As43 3.99 -1.18 12.53; Ga49 3.98 1.82 15.47; Ga50 3.99 5.82 14.06; Ga53 -0.21 0.21 13.78; As55 6.13 1.59 14.23; As59 1.85 1.59 14.22; Cl61 3.98 0.81 17.35; Cl63 3.99 4.09 15.89; Cl64 0.81 3.11 15.50"}, "notes_on_the_results": {"doubts": ["At the path's start Cl63–Cl64 parted already. No saddle was located for that, and one may lie higher.", "One of the potential's lowest adsorbed complexes reacted as DFT relaxed it, by this step or another, so there may be a way with no barrier."]}, "run_times": ["search for the lowest product with the learned potential PET-MAD and D3(BJ), 2 runs (62 to 64 atoms): 101 to 164 s each on 16 vCPUs (AMD EPYC).", "r²SCAN+rVV10 relaxation in VASP, with the learned potential PET-MAD choosing the steps, 7 runs (60 to 64 atoms): 416 to 3,937 s each on 32 vCPUs (AMD EPYC, Intel Xeon).", "r²SCAN+rVV10 single point in VASP, after a rough start in RPBE, 10 runs (60 to 64 atoms): 391 to 3,448 s each on 32 vCPUs (AMD EPYC, Intel Xeon).", "r²SCAN+rVV10 relaxation of a molecule in VASP, with the learned potential PET-MAD choosing the steps (2 atoms): 92 s on 8 vCPUs (AMD EPYC).", "r²SCAN+rVV10 single point of a molecule in VASP, after a rough start in RPBE (2 atoms): 130 s on 8 vCPUs (AMD EPYC).", "relaxations with the learned potential PET-MAD and D3(BJ) (62 atoms): 80 s on 8 vCPUs (AMD EPYC).", "search for the step's paths with the learned potential PET-MAD and D3(BJ) (64 atoms): 1,636 s on 16 vCPUs (AMD EPYC).", "starts for a second search with the learned potential PET-MAD and D3(BJ) (64 atoms): 156 s on 8 vCPUs (AMD EPYC).", "searches for saddles and their ends with a learned potential, and not DFT (64 atoms): 196 s on one shared H100.", "r²SCAN+rVV10 search for saddles and their ends in VASP, with the learned potential PET-MAD choosing the steps, 3 runs (64 atoms): 6,498 to 16,040 s each on 32 vCPUs (AMD EPYC, Intel Xeon).", "rev-vdW-DF2 single point of a molecule in VASP, after a rough start in RPBE (2 atoms): 137 s on 8 vCPUs (AMD EPYC).", "RPBE single point of a molecule in VASP, after a rough start in RPBE (2 atoms): 50 s on 8 vCPUs (AMD EPYC).", "HSE06-D3(BJ) single point of a molecule in VASP, after a rough start in RPBE (2 atoms): 31 s on 8 vCPUs (AMD EPYC).", "rev-vdW-DF2 single point in VASP, after a rough start in RPBE, 5 runs (62 to 64 atoms): 240 to 1,344 s each on 32 vCPUs (AMD EPYC, Intel Xeon).", "RPBE single point in VASP, after a rough start in RPBE, 5 runs (62 to 64 atoms): 253 to 833 s each on 32 vCPUs (AMD EPYC).", "HSE06-D3(BJ) single point in VASP, after a rough start in RPBE, 5 runs (62 to 64 atoms): 2,194 to 17,450 s each on 32 vCPUs (AMD EPYC, Intel Xeon).", "r²SCAN+rVV10 force constants by finite differences in VASP, 5 runs (62 to 64 atoms): 6,758 to 14,250 s each on 32 vCPUs (AMD EPYC, Intel Xeon).", "r²SCAN+rVV10 force constants by finite differences in VASP (2 atoms): 271 s on 8 vCPUs (AMD EPYC)."]}